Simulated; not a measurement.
{"title": "On amorphous HfF₄, one Hf atom takes 3 Me₂amd in exchange for the surface's halide", "sort": "ligand exchange", "process": "A model of a step in thermal atomic layer etching. Materials and reagents are varied systematically, so this pair needn't be a known or workable etch.", "surface": "amorphous HfF₄. The reacting atom is one of the top Hf atoms, chosen for its low coordination. It starts with 6 F as neighbours, of which 2 F are terminal.", "notation": "Each energy is that of its equation's right side less the left, so it's negative where energy is released. What isn't in square brackets is a gas. Me₂amd is N,N'-dimethylacetamidinate.", "series": [{"series": "On fluorides and fluorinated surfaces, a metal atom takes 3 Me₂amd in exchange for the surface's halide", "what_changes": "the surface", "here": "amorphous HfF₄"}, {"series": "On surfaces of HfF₄, a metal atom takes 3 Me₂amd in exchange for the surface's halide", "what_changes": "the face or the site", "here": "amorphous HfF₄"}, {"series": "On amorphous HfF₄, one Hf atom takes 3 of an anionic ligand in exchange for the surface's halide", "what_changes": "the ligand", "here": "Me₂amd"}, {"series": "On amorphous HfF₄, one Hf atom takes one Me₂amd after another", "what_changes": "their number", "here": 3}], "method": {"slab": "The slab is the lowest of 16 melts that were quenched within about 25 ps by the learned potential PET-MAD with D3(BJ). Both its sides were relaxed in r²SCAN+rVV10 before its lowest atoms were held. For this record DFT relaxed all but the 41 held atoms of the slab's 105 (Hf₂₁F₈₄), in a periodic cell of 11.80 by 11.80 Å at 90° (1.39 nm²) that is 30 Å high.", "dft": "Plane-wave PAW DFT in our DFT code, with a cutoff of 570 eV (around which the plane waves fade out), the Γ point alone, Gaussian smearing of 0.02 eV and a dipole correction. Each gas is one molecule in a box, at the same cutoff. Structures were converged on r²SCAN+rVV10's own forces, to 0.03 eV/Å unless a doubt says otherwise, by our optimiser, in which a learned potential only chooses the next point. Each energy is then a single point with a search for lower electronic states, magnetic ones included. The values in HSE06-D3(BJ), rev-vdW-DF2, RPBE and ωB97M-V are such single points on r²SCAN+rVV10's structures, and not those methods' own minima or saddles. RPBE has no dispersion term, so can put a state that dispersion binds, as it does a large adsorbed molecule, far too high.", "search": "Each changed surface was searched with the potential PET-MAD-S 1.6, learned from r²SCAN without spin, with D3(BJ) added, in 432 to 528 relaxations from random starts, short hot dynamics, ligands placed anew and hops of anions. Only forms in which every ligand is whole and bonded to the reacting atom, and no other metal atom has moved by over 1.6 Å, were counted. Those counts include a deeper search, from new starts and with more moves of anions, for the surface with 2 Me₂amd on its Hf atom and 2 F fewer, the surface with 3 Me₂amd on its Hf atom and 3 F fewer and the surface without its Hf atom and 4 F. Molecules' shapes and spins were searched with the learned potential OrbMol-v2. DFT relaxed the lowest one or few of each, and its own lowest is given. A lower form may exist."}, "known_errors": ["This sort missed our check against the temperatures at which chlorosilanes and TiCl₄ begin to etch fluoride powders, which tests only an order. Over 17 cases, the energy of an atom's whole removal from one flat face in r²SCAN+rVV10 put 28 of 38 like pairs (74%) in the measured order, where the mark was 75% and chance gives 50%. Those cases rest on seven slabs, and no other ligand or sort of surface was tested.", "A search with twice the effort and another seed led DFT to a form of one of the changed surfaces over 0.1 eV lower in 11 of 46 repeated cases (by up to 1.33 eV). Those repeats were made without any deeper search. On halides, slabs with 1.5 to 2.1 times the atoms changed 12 cases' energies by 0.076 eV on average (2.1% of their mean size), and by at most 0.22. VASP, on the same structures and where it found the same total moments, changed 26 cases' energies by 0.035 eV on average (1.3% of their mean size), and by at most 0.18. A finer k-mesh changed 24 cases' energies by 0.007 eV on average (0.2% of their mean size), and by at most 0.08.", "With two or more ligands on the atom, one search alone can miss a far lower form. ", "Molecules and crystals passed our check of the changes between like cases, against measured or tabulated enthalpies, which include the vibrations that these energies lack. r²SCAN+rVV10's mean errors, with their shares of the enthalpies' mean size, were 0.17 eV (5%) for 19 sublimations of halides, 0.10 eV (9%) for 13 gaseous dimers and adducts, 0.31 eV (33%) for 9 gas reactions that each exchange two to four F for Cl (half of it from InF₃ alone) and 0.33 eV (35%) for 4 reactions that form gaseous acetylacetonates. In the first two groups its values mostly lie above the enthalpies. On r²SCAN+rVV10's structures the four shares were 4, 8, 50 and 52% in HSE06-D3(BJ); 11, 10, 39 and 46% in rev-vdW-DF2; 43, 42, 41 and 53% in RPBE; 4, 5, 35 and 24% in ωB97M-V.", "Energies are electronic ones, extrapolated to no smearing, with no zero-point, thermal or entropy terms and no spin–orbit coupling. They hold for this slab and coverage, and the slab's size wasn't varied for this case.", "These are differences between minima. No barrier was calculated, nor any decomposition of the ligands, and each gas is the one written molecule, though some would condense or form larger ones."], "doubts": ["An amorphous surface has many unlike sites, and this is one site of one small model."], "values": [{"quantity": "energy to take up the last ligand from its acid", "definition": "[the surface with 2 Me₂amd on its Hf atom and 2 F fewer] + H(Me₂amd) → [the surface with 3 Me₂amd on its Hf atom and 3 F fewer] + HF", "eV": {"r²SCAN+rVV10": 1.1, "HSE06-D3(BJ)": 0.92, "rev-vdW-DF2": 0.78, "RPBE": 0.67, "ωB97M-V": 1.0}, "agreement": "The 4 methods with dispersion agree on the sign, and span 0.32 eV, or 29% of r²SCAN+rVV10's value. RPBE, without dispersion, has the same sign as r²SCAN+rVV10."}, {"quantity": "energy for the atom to leave with its ligands", "definition": "[the surface with 3 Me₂amd on its Hf atom and 3 F fewer] → [the surface without its Hf atom and 4 F] + HfF(Me₂amd)₃", "eV": {"r²SCAN+rVV10": 3.05, "HSE06-D3(BJ)": 2.9, "rev-vdW-DF2": 2.41, "ωB97M-V": 3.18}}, {"quantity": "energy for the atom to leave as its plain halide", "definition": "[the starting surface] → [the surface without its Hf atom and 4 F] + HfF₄", "eV": {"r²SCAN+rVV10": 3.0, "HSE06-D3(BJ)": 2.72, "rev-vdW-DF2": 2.23, "ωB97M-V": 3.05}}, {"quantity": "energy of the whole removal from this site", "definition": "[the starting surface] + 3 H(Me₂amd) → [the surface without its Hf atom and 4 F] + HfF(Me₂amd)₃ + 3 HF", "eV": {"r²SCAN+rVV10": 4.24, "HSE06-D3(BJ)": 3.85, "rev-vdW-DF2": 3.54, "RPBE": 3.1, "ωB97M-V": 4.14}, "agreement": "The 4 methods with dispersion agree on the sign, and span 0.70 eV, or 17% of r²SCAN+rVV10's value. RPBE, without dispersion, has the same sign as r²SCAN+rVV10."}], "notes": ["In the search for the surface with 2 Me₂amd on its Hf atom and 2 F fewer, the learned potential met a form 0.59 eV below its own lowest, in which a ligand was no longer bonded to the reacting atom, and which DFT didn't calculate. That form was passed over, so the state may be metastable.", "In the search for the surface with 3 Me₂amd on its Hf atom and 3 F fewer, the learned potential met a form 0.93 eV below its own lowest, in which a ligand was no longer bonded to the reacting atom, and which DFT didn't calculate. That form was passed over, so the state may be metastable.", "With 3 Me₂amd, the Hf atom has moved 3.3 Å from its site, and is already partly removed."], "states": {"about": "All of these are r²SCAN+rVV10's, unless a key names another method. An atom's number is its place in the cell, and a bonded neighbour is any atom within about 1.3 times the sum of the covalent radii. A slab's gap and edges are those of the whole thin slab at its k-points, surface states and underside included, so they aren't the material's own. Where a molecule has no bound empty level, its LUMO is a state of its box. The dipole is the whole cell's, and is positive where its positive end is on top. Numbers differ from state to state. Positions are those of the reacting atom, its ligands and their bonded neighbours, or of the atoms around a vacancy, with the vacuum along +z.", "each": [{"state": "the starting surface", "formula": "Hf₂₁F₈₄", "bonded_neighbours_Å": {"Hf101": "F58 1.88, F29 1.88, F81 2.06, F43 2.08, F40 2.08, F64 2.14"}, "bonds_that_tie_it_to_the_surface_Å": {"Hf101": [2.06, 2.08, 2.08, 2.14]}, "bader_charges_e": {"Hf101": 2.89}, "gap_eV": {"r²SCAN+rVV10": 6.51, "HSE06-D3(BJ)": 8.09}, "band_edges_from_the_vacuum_eV": {"r²SCAN+rVV10": {"highest_filled": -10.42, "lowest_empty": -3.9}, "HSE06-D3(BJ)": {"highest_filled": -11.54, "lowest_empty": -3.45}}, "dipole_e_Å": 0.31, "positions_Å": "F29 11.54 6.23 16.30; F40 10.16 8.56 15.70; F43 10.86 7.35 13.63; F58 8.60 5.91 16.45; F64 8.46 6.97 13.86; F81 10.44 4.86 14.20; Hf101 9.96 6.53 15.32"}, {"state": "the surface with 2 Me₂amd on its Hf atom and 2 F fewer", "formula": "Hf₂₁C₈H₁₈N₄F₈₂", "other_starts_relaxed_by_dft_lie_higher_by_eV": [0.01, 0.14, 0.38], "bonded_neighbours_Å": {"Hf99": "F42 2.10, F79 2.23, F39 2.26, F62 2.61, N108 2.14, N104 2.16, N123 2.17, N119 2.21, C106 2.61, C121 2.65"}, "bonds_that_tie_it_to_the_surface_Å": {"Hf99": [2.1, 2.23, 2.26, 2.61]}, "ligands'_bonds_to_metal_atoms_Å": ["Me₂amd: N104–Hf99 2.16, C106–Hf99 2.61, N108–Hf99 2.14", "Me₂amd: N119–Hf99 2.21, C121–Hf99 2.65, N123–Hf99 2.17"], "rise_from_its_starting_place_Å": 0.36, "bader_charges_e": {"Hf99": 2.71, "N104": -1.39, "N108": -1.33, "N119": -1.33, "N123": -1.36, "sum over the ligands": -0.96}, "gap_eV": {"r²SCAN+rVV10": 2.9, "HSE06-D3(BJ)": 3.94}, "dipole_e_Å": 1.51}, {"state": "the surface with 3 Me₂amd on its Hf atom and 3 F fewer", "formula": "Hf₂₁C₁₂H₂₇N₆F₈₁", "other_starts_relaxed_by_dft_lie_higher_by_eV": [0.12, 0.13, 0.14, 0.16, 0.28, 0.52], "bonded_neighbours_Å": {"Hf98": "F40 2.16, F21 2.23, N133 2.19, N103 2.19, N107 2.20, N122 2.22, N137 2.27, N118 2.56, C105 2.64, C135 2.66, C120 2.79"}, "bonds_that_tie_it_to_the_surface_Å": {"Hf98": [2.16, 2.23]}, "ligands'_bonds_to_metal_atoms_Å": ["Me₂amd: N103–Hf98 2.19, C105–Hf98 2.64, N107–Hf98 2.20", "Me₂amd: N118–Hf87 2.29, N118–Hf98 2.56, N122–Hf98 2.22", "Me₂amd: N133–Hf98 2.19, C135–Hf98 2.66, N137–Hf98 2.27"], "rise_from_its_starting_place_Å": 2.1, "bader_charges_e": {"Hf98": 2.65, "N103": -1.32, "N107": -1.33, "N118": -1.29, "N122": -1.34, "N133": -1.33, "N137": -1.32, "sum over the ligands": -1.61}, "gap_eV": {"r²SCAN+rVV10": 2.65, "HSE06-D3(BJ)": 3.66}, "band_edges_from_the_vacuum_eV": {"r²SCAN+rVV10": {"highest_filled": -4.45, "lowest_empty": -1.81}, "HSE06-D3(BJ)": {"highest_filled": -5.0, "lowest_empty": -1.34}}, "dipole_e_Å": 1.88, "positions_Å": "F21 7.21 9.82 16.09; F40 9.84 8.72 15.59; Hf87 11.14 10.21 15.11; Hf98 8.68 8.78 17.41; N103 9.37 6.71 17.16; C104 10.54 6.09 16.56; C105 8.16 6.23 16.97; C106 7.92 4.84 16.50; N107 7.22 7.15 17.21; C108 5.90 6.82 17.68; H109 10.45 6.01 15.48; H110 11.42 6.70 16.78; H111 10.71 5.08 16.96; H112 8.38 4.73 15.51; H113 8.41 4.12 17.16; H114 6.86 4.61 16.42; H115 5.12 7.36 17.14; H116 5.69 5.75 17.62; H117 5.80 7.11 18.74; N118 10.18 10.83 17.10; C119 9.78 12.22 17.34; C120 10.92 10.28 18.13; C121 11.88 11.11 18.92; N122 10.69 9.03 18.32; C123 11.45 8.22 19.25; H124 9.33 12.32 18.33; H125 10.61 12.93 17.26; H126 9.03 12.51 16.61; H127 12.37 11.84 18.28; H128 12.64 10.48 19.39; H129 11.35 11.65 19.71; H130 11.07 7.20 19.21; H131 12.51 8.21 18.96; H132 11.36 8.58 20.27; N133 7.65 10.03 18.89; C134 6.77 11.18 18.94; C135 7.56 9.06 19.80; C136 6.58 9.11 20.94; N137 8.38 8.06 19.55; C138 8.34 6.80 20.24; H139 6.88 11.73 19.88; H140 5.72 10.91 18.81; H141 7.02 11.86 18.13; H142 6.65 8.23 21.57; H143 5.56 9.18 20.55; H144 6.75 10.00 21.54; H145 8.70 6.89 21.28; H146 7.34 6.36 20.26; H147 9.00 6.11 19.72"}, {"state": "H(Me₂amd)", "formula": "C₄H₁₀N₂", "other_starts_relaxed_by_dft_lie_higher_by_eV": [0.05], "bonded_neighbours_Å": {"H1": "N2 1.00"}, "bader_charges_e": {"H1": 0.39, "N6": -1.24}}, {"state": "HF", "formula": "HF", "bonded_neighbours_Å": {"H1": "F2 0.92"}, "bader_charges_e": {"H1": 0.72, "F2": -0.72}}, {"state": "the surface without its Hf atom and 4 F", "formula": "Hf₂₀F₈₀", "other_starts_relaxed_by_dft_lie_higher_by_eV": [0.06, 0.06, 0.12, 0.28], "bonded_neighbours_Å": {"F39": "Hf86 2.06, Hf93 2.19", "F60": "Hf91 1.89", "Hf86": "F40 1.87, F39 2.06, F75 2.07, F38 2.09, F29 2.10, F41 2.11, F4 2.19", "Hf85": "F17 2.03, F23 2.03, F69 2.04, F49 2.05, F10 2.07, F77 2.08, F63 2.14", "Hf91": "F60 1.89, F30 1.95, F72 2.06, F28 2.10, F66 2.12, F59 2.15, F26 2.18", "F54": "Hf88 1.89", "F77": "Hf85 2.08, Hf99 2.17", "Hf88": "F34 1.89, F54 1.89, F79 2.11, F19 2.13, F64 2.19, F72 2.19, F8 2.30"}, "gap_eV": {"r²SCAN+rVV10": 6.17, "HSE06-D3(BJ)": 7.77}, "dipole_e_Å": 0.2, "positions_Å": "F39 10.83 -3.71 14.05; F54 17.35 -6.09 15.37; F60 8.37 -4.95 13.74; F77 12.93 -8.37 13.70; Hf85 11.38 -7.84 12.42; Hf86 11.46 -1.85 14.67; Hf88 15.67 -5.58 14.66; Hf91 7.07 -4.49 12.45"}, {"state": "HfF(Me₂amd)₃", "formula": "HfC₁₂H₂₇N₆F", "other_starts_relaxed_by_dft_lie_higher_by_eV": [0.04], "bonded_neighbours_Å": {"Hf1": "F2 1.94, N7 2.21, N18 2.23, N37 2.24, N22 2.25, N33 2.26, N3 2.26, C20 2.64, C5 2.68, C35 2.70"}, "bader_charges_e": {"Hf1": 2.65, "F2": -0.74, "N3": -1.33, "N7": -1.33, "N18": -1.31, "N22": -1.33, "N33": -1.33, "N37": -1.33}, "homo_lumo_gap_eV": {"r²SCAN+rVV10": 3.85, "HSE06-D3(BJ)": 4.45}, "positions_Å": "Hf1 10.40 8.98 10.66; F2 11.34 7.30 10.55; N3 8.46 7.87 11.04; C4 7.44 7.20 10.29; C5 8.23 8.53 12.16; C6 6.91 8.57 12.87; N7 9.30 9.22 12.57; C8 9.25 10.08 13.72; H9 7.90 6.66 9.47; H10 6.70 7.89 9.87; H11 6.89 6.46 10.89; H12 7.05 8.54 13.95; H13 6.40 9.51 12.63; H14 6.26 7.75 12.57; H15 9.24 9.52 14.66; H16 8.38 10.75 13.72; H17 10.14 10.71 13.72; N18 12.05 9.86 11.87; C19 12.68 9.48 13.11; C20 12.78 10.12 10.79; C21 14.27 10.22 10.81; N22 12.04 10.19 9.70; C23 12.59 10.42 8.39; H24 11.92 9.13 13.81; H25 13.41 8.67 12.99; H26 13.20 10.32 13.59; H27 14.61 10.74 11.71; H28 14.66 10.73 9.93; H29 14.70 9.21 10.84; H30 13.20 9.58 8.03; H31 11.76 10.54 7.68; H32 13.19 11.33 8.34; N33 8.98 10.47 9.71; C34 8.14 11.60 10.00; C35 9.00 9.87 8.53; C36 8.22 10.33 7.33; N37 9.77 8.80 8.52; C38 9.99 8.01 7.34; H39 8.42 12.50 9.44; H40 7.08 11.41 9.81; H41 8.24 11.85 11.06; H42 7.42 9.62 7.10; H43 7.78 11.31 7.48; H44 8.87 10.36 6.45; H45 10.52 8.56 6.55; H46 9.05 7.63 6.90; H47 10.60 7.15 7.60"}, {"state": "HfF₄", "formula": "HfF₄", "bonded_neighbours_Å": {"Hf1": "F5 1.89, F2 1.89, F4 1.89, F3 1.89"}, "bader_charges_e": {"Hf1": 2.78, "F5": -0.69}}]}, "run_times": ["r²SCAN+rVV10 relaxation in our DFT code, with the learned potential PET-MAD choosing the steps, 22 runs (100 to 147 atoms): 50 to 551 s each on 16 vCPUs (AMD EPYC, Intel Xeon).", "r²SCAN+rVV10 single point in our DFT code, with a search for lower electronic states, 22 runs (100 to 147 atoms): 89 to 973 s each on 16 vCPUs (AMD EPYC, AMD EPYC 9755, Intel Xeon).", "search for low forms with the learned potential PET-MAD and D3(BJ), 9 runs (100 to 147 atoms): 1,380 to 8,120 s each on 16 vCPUs (AMD EPYC, Intel Xeon).", "search for low forms with the learned potential PET-MAD and D3(BJ) (105 atoms): 1,984 s on 32 vCPUs (AMD EPYC).", "rev-vdW-DF2 single point in our DFT code, with a search for lower electronic states, 5 runs (100 to 147 atoms): 50 to 157 s each on 16 vCPUs (AMD EPYC, AMD EPYC 9755).", "RPBE single point in our DFT code, with a search for lower electronic states, 5 runs (100 to 147 atoms): 32 to 93 s each on 16 vCPUs (AMD EPYC, AMD EPYC 9755, Intel Xeon).", "HSE06-D3(BJ) single point in our DFT code, with a search for lower electronic states (105 atoms): 20 s on one H200.", "ωB97M-V single point in our DFT code, with a search for lower electronic states (105 atoms): 47 s on one H200.", "HSE06-D3(BJ) single point in our DFT code, with a search for lower electronic states, 2 runs (133 to 147 atoms): 23 to 26 s each on one H100.", "ωB97M-V single point in our DFT code, with a search for lower electronic states, 2 runs (133 to 147 atoms): 55 to 56 s each on one H100.", "search for a molecule's low forms with the learned potential OrbMol-v2, 4 runs (2 to 47 atoms): 16 to 321 s each on 8 vCPUs (AMD EPYC, Intel Xeon).", "r²SCAN+rVV10 relaxation of a molecule in our DFT code, with the learned potential OrbMol-v2 choosing the steps, 6 runs (2 to 47 atoms): 12 to 255 s each on 16 vCPUs (AMD EPYC).", "r²SCAN+rVV10 single point of a molecule in our DFT code, with a search for lower electronic states, 4 runs (2 to 16 atoms): 32 to 57 s each on 8 vCPUs (AMD EPYC).", "rev-vdW-DF2 single point of a molecule in our DFT code, with a search for lower electronic states, 3 runs (2 to 16 atoms): 18 to 47 s each on 8 vCPUs (AMD EPYC).", "RPBE single point of a molecule in our DFT code, with a search for lower electronic states, 3 runs (2 to 16 atoms): 9 to 29 s each on 8 vCPUs (AMD EPYC).", "HSE06-D3(BJ) single point of a molecule in our DFT code, with a search for lower electronic states (16 atoms): 27 s on 16 vCPUs (AMD EPYC).", "ωB97M-V single point of a molecule in our DFT code, with a search for lower electronic states (16 atoms): 129 s on 16 vCPUs (AMD EPYC).", "HSE06-D3(BJ) single point of a molecule in our DFT code, with a search for lower electronic states (2 atoms): 19 s on 8 vCPUs (AMD EPYC).", "ωB97M-V single point of a molecule in our DFT code, with a search for lower electronic states (2 atoms): 66 s on 8 vCPUs (AMD EPYC).", "HSE06-D3(BJ) single point in our DFT code, with a search for lower electronic states, 2 runs (100 atoms): 699 to 877 s each on 16 vCPUs (Intel Xeon).", "ωB97M-V single point in our DFT code, with a search for lower electronic states, 2 runs (100 atoms): 3,264 to 3,282 s each on 16 vCPUs (Intel Xeon).", "r²SCAN+rVV10 single point of a molecule in our DFT code, with a search for lower electronic states, 2 runs (47 atoms): 164 to 172 s each on 16 vCPUs (AMD EPYC).", "rev-vdW-DF2 single point of a molecule in our DFT code, with a search for lower electronic states (47 atoms): 82 s on 16 vCPUs (AMD EPYC).", "RPBE single point of a molecule in our DFT code, with a search for lower electronic states (47 atoms): 61 s on 16 vCPUs (AMD EPYC).", "HSE06-D3(BJ) single point of a molecule in our DFT code, with a search for lower electronic states, 2 runs (5 to 47 atoms): 11 to 14 s each on one H200.", "ωB97M-V single point of a molecule in our DFT code, with a search for lower electronic states (47 atoms): 37 s on one H200.", "ωB97M-V single point of a molecule in our DFT code, with a search for lower electronic states (5 atoms): 17 s on one H100."]}